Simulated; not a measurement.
{"material": "amorphous Zr₀.₆Si₀.₄O₂ on InGaAs₂", "family": "amorphous insulators on silicon, germanium and other cubic channels", "design": {"channel": "InGaAs2", "host": "Zr", "guest": "Si", "share": 0.4, "nitrogen": 0}, "what": "band alignment of amorphous Zr₀.₆Si₀.₄O₂ and InGaAs₂(001), as the mean of 10 stacks", "method": "A stack is periodic, with two abrupt interfaces on InGaAs₂(001), and has no native oxide, interlayer, hydrogen or fixed charge. Both of the channel's faces end in Ga and In. The insulator has just enough extra anions to take the electrons of the faces' cut bonds. The channel is an unstrained, ordered cell of eight atoms, and not a random alloy. The insulator was melted and quenched between the faces by the learned potential PET-MAD, with every mass set to 25 u, under restraints that keep the channel whole, its back bonds free of anions, the anions apart and the film unpolarised. Then r²SCAN relaxed it for up to about eight steps at one k-point, with the channel's inner planes held, and lined up the two sides by the potentials at their atoms. The insulator's edges are medians over 6 cells of the glass alone, which PET-MAD quenched and r²SCAN relaxed. They are from PBE0 with 1/ε∞ of exact exchange, in one snapshot of PET-MAD's zero-point and 300 K vibrations. The channel's edges are HSE06's at r²SCAN's lattice, with the valence edge raised as spin–orbit coupling raises r²SCAN's. The code is our DFT code, but for the channel's lattice and spin–orbit shift and the glass's ε∞, which are VASP's. The optical permittivity is from r²SCAN in VASP.", "check_against_measurements": {"summary": "This method failed its check, against internal photoemission from one group on 12 channels and photoemission from seven groups on silicon. Between channels, a change in the insulator's conduction edge over the channel's valence edge was 0.68 eV off (root mean square), where 0.5 was allowed and predicting no change gives 0.70. A change of insulator was 0.69 eV off for electrons, against 0.64, and 0.87 for holes, against 0.92. Without silica, both were about twice as far off as predicting no change. Against internal photoemission, the conduction edges of insulators other than silica lay 0.5 eV too low on silicon, on average, and 0.5 eV too high on germanium. Barriers for holes were 0.7 eV too high on average, and Al₂O₃'s and HfO₂'s on silicon 0.9 to 2.3 eV too high. Nine of the alloy channels weren't compared, SiGe among them. The channel's gap, which the barrier for electrons subtracts, is unchecked, as are the density, the permittivity and the bonds.", "properties": {}}, "caveats": ["The potential feels no long-range field, and it sets where the ions near the interface end up, and so the interface's dipole. Melting eight pairs again in r²SCAN moved their mean barriers by up to 0.7 eV, and the standard errors leave that out.", "A stack has a gap if r²SCAN gives it over 0.3 eV at its one k-point. The others are averaged in, and the mean is unsound if they are the majority.", "By our own rule, a cell is partly crystallised if its cations' strongest Bragg peak is over half a perfect crystal's. Glassy ones have 0.15 to 0.4 of it, and some lie between.", "The hybrid's gaps of these glasses can miss those of real films by about 2 eV either way. Silica's is 9.9 eV against a measured 8.9 (Afanas'ev and Stesmans, 2000)."], "percent_of_stacks_with_a_gap": 100.0, "channel_gap_ev": 0.52, "values": {"electron_barrier_ev": 3.076, "hole_barrier_ev": 3.131, "insulator_gap_ev": 6.727, "density_g_cm3": 3.829, "optical_permittivity": 3.316}, "standard_errors_of_sampling": {"electron_barrier_ev": 0.136, "hole_barrier_ev": 0.13, "insulator_gap_ev": 0.061, "density_g_cm3": 0.043, "optical_permittivity": 0.032}, "standard_deviation_between_stacks_ev": 0.396, "with_the_glass_edges_from": {"r2scan": {"electron_barrier_ev": 2.255, "hole_barrier_ev": 1.776}, "hse06": {"electron_barrier_ev": 2.611, "hole_barrier_ev": 2.536}, "dielectric_dependent_pbe0_at_rest": {"electron_barrier_ev": 3.141, "hole_barrier_ev": 3.252}}, "partly_crystallised_but_counted_with_the_rest": {"stacks": "0 of 10", "cells_of_the_glass": "0 of 6"}, "definitions": "The barrier for holes is the channel's valence edge less the insulator's, and that for electrons is the insulator's conduction edge less the channel's. By our own rule, the glass's valence edge passes over one filled level for every 20 anions, which in oxides usually puts it 0.2 to 0.7 eV under the highest, and with nitrogen can put it further. Its conduction edge passes over up to as many empty levels that are spread over fewer than ten atoms.", "run_times": ["r²SCAN and HSE06 on the channel's crystal in our DFT code (8 atoms): 279 s on 16 vCPUs (AMD EPYC).", "melt, quench and vibrations of the glass with PET-MAD, 6 runs (105 atoms): 1,181 to 1,304 s each on 4 vCPUs (Intel Xeon).", "r²SCAN relaxation of the glass in our DFT code, 6 runs (105 atoms): 92 to 478 s each on 16 vCPUs (AMD EPYC, Intel Xeon).", "levels of the glass in our DFT code, once with HSE06 and twice with dielectric-dependent PBE0, 6 runs (105 atoms): 206 to 408 s each on 16 vCPUs (AMD EPYC, Intel Xeon).", "melt and quench of the insulator on the channel with PET-MAD, 10 runs (250 atoms): 950 to 1,869 s each on 16 vCPUs (AMD EPYC, Intel Xeon).", "r²SCAN relaxation of the stack in our DFT code, 10 runs (250 atoms): 314 to 780 s each on 16 vCPUs (AMD EPYC, Intel Xeon)."]}